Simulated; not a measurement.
{"formula": "Ag5PTe2S4", "space_group": "Amm2", "property": "Seebeck coefficient against doping and temperature", "of": {"carriers": "electrons"}, "method": {"name": "Boltzmann equation at a constant relaxation time, on r²SCAN's bands with spin–orbit coupling", "program": "The DFT code and BoltzTraP2 26.3.1", "known_error": "In our tests on six undoped semimetals at 300 K, it had the wrong sign in four, and missed the measured coefficients by 9 to 177 μV/K. In later tests with the DFT code on ScAs and WSi₂, whose bands overlap by over 1 eV, it had the right signs, and missed their small coefficients by up to 7 μV/K. In our tests on 18 doped crystals with gaps under 1 eV in r²SCAN, it missed 76 measured coefficients by 24 μV/K in the median, and nine in ten by under 100. Our checks add no k-points between the lines that a note describes, so a value can occasionally be off by several times what they show, above all where many bands cross near an edge, as in a supercell."}, "notes": ["Each mass is that of one parabolic band with as many electrons and the same conductivity or Seebeck coefficient. Those are of the electrons alone, and count the undoped crystal's own among them. The Seebeck mass is null where no such band was found.", "While one sign of carrier conducts, the coefficient depends on how the relaxation time changes with energy, and not on its length. The second set of values has scattering in proportion to the density of states, which in doped crystals missed measurements by more, nearly always falling short, and sometimes had the wrong sign. Among undoped semimetals it had the measured sign in CoSi, NbP, NbAs, TaAs and ScAs, but on r²SCAN's bands not in Fe₂VAl.", "Doping only moves the Fermi level in the static crystal's bands, which is crude at 10²¹ per cm³. Phonon drag and polarons are left out, and whether the crystal can be so doped or so heated isn't calculated.", "The remaining notes are on the crystal's structure and ground state.", "r²SCAN puts Cu's and Ag's filled d levels too high, so such a compound's gap is typically 0.6 to 1.1 eV too narrow, and can close."], "caution": "Some of these results are doubtful; see the notes after them.", "values": {"net_doping_per_cm3": [1e+18, 1e+19, 1e+20, 1e+21], "seebeck_coefficient_microvolt_per_K": {"300 K": [-134, -134, -104, 0], "600 K": [-92, -95, -105, -5], "900 K": [-60, -62, -72, -12]}, "seebeck_coefficient_with_scattering_by_density_of_states_microvolt_per_K": {"300 K": [-97, -97, -71, 0], "600 K": [-115, -114, -107, -4], "900 K": [-113, -113, -108, -11]}, "seebeck_coefficient_by_axis_microvolt_per_K": {"a": {"300 K": [159, 164, 197, -27], "600 K": [262, 264, 288, -69], "900 K": [275, 277, 295, -64]}, "b": {"300 K": [-31, -42, -87, -7], "600 K": [-18, -23, -63, -19], "900 K": [-8, -11, -33, -34]}, "c": {"300 K": [-146, -144, -106, 0], "600 K": [-104, -106, -111, -4], "900 K": [-71, -72, -80, -11]}}, "conductivity_over_relaxation_time_1e18_per_ohm_m_s": {"300 K": [12, 13, 27, 92], "600 K": [24, 24, 32, 90], "900 K": [37, 37, 42, 87]}, "conductivity_over_relaxation_time_by_axis_1e18_per_ohm_m_s": {"a": {"300 K": [0.62, 0.56, 0.21, 0.15], "600 K": [1.4, 1.3, 0.82, 0.17], "900 K": [2.4, 2.4, 1.8, 0.28]}, "b": {"300 K": [2.0, 2.1, 3.2, 13], "600 K": [3.8, 3.8, 4.4, 13], "900 K": [5.8, 5.8, 6.1, 13]}, "c": {"300 K": [32, 36, 78, 260], "600 K": [65, 67, 90, 260], "900 K": [100, 100, 120, 250]}}, "undoped_seebeck_coefficient_microvolt_per_K": {"300 K": -134, "600 K": -92, "900 K": -60}, "undoped_seebeck_coefficient_with_scattering_by_density_of_states_microvolt_per_K": {"300 K": -97, "600 K": -115, "900 K": -113}, "undoped_seebeck_coefficient_by_axis_microvolt_per_K": {"a": {"300 K": 159, "600 K": 262, "900 K": 275}, "b": {"300 K": -30, "600 K": -18, "900 K": -8}, "c": {"300 K": -146, "600 K": -104, "900 K": -71}}, "undoped_conductivity_over_relaxation_time_1e18_per_ohm_m_s": {"300 K": 12, "600 K": 23, "900 K": 37}, "undoped_conductivity_over_relaxation_time_by_axis_1e18_per_ohm_m_s": {"a": {"300 K": 0.62, "600 K": 1.4, "900 K": 2.5}, "b": {"300 K": 2.0, "600 K": 3.8, "900 K": 5.8}, "c": {"300 K": 32, "600 K": 65, "900 K": 100}}, "undoped_carriers_of_each_sign_per_cm3": {"300 K": 3.5e+19, "600 K": 9.3e+19, "900 K": 1.8e+20}, "fermi_level_above_the_conduction_band_bottom_eV": {"300 K": [0.01, 0.02, 0.06, 0.36], "600 K": [0.02, 0.02, 0.05, 0.36], "900 K": [0.04, 0.04, 0.06, 0.36]}, "conductivity_mass_in_electron_masses": {"300 K": [0.1, 0.1, 0.12, 0.31], "600 K": [0.14, 0.14, 0.15, 0.31], "900 K": [0.17, 0.17, 0.18, 0.33]}, "seebeck_mass_in_electron_masses": {"300 K": [0.97, 0.97, 0.94, null], "600 K": [0.84, 0.84, 0.81, 0.079], "900 K": [0.68, 0.68, 0.65, 0.15]}, "highest_power_factor_over_relaxation_time_1e10_W_per_m_K2_s": {"300 K": 30, "600 K": 38, "900 K": 27}, "doping_at_that_power_factor_per_cm3": {"300 K": 8e+19, "600 K": 2e+20, "900 K": 3e+20}, "seebeck_coefficient_at_that_power_factor_microvolt_per_K": {"300 K": -112, "600 K": -98, "900 K": -73}, "with_a_coefficient_of_at_least_100_microvolt_per_K": {"highest_power_factor_over_relaxation_time_1e10_W_per_m_K2_s": {"600 K": 38}, "doping_at_that_power_factor_per_cm3": {"600 K": 2e+20}, "seebeck_coefficient_at_that_power_factor_microvolt_per_K": {"600 K": -100}}, "overlap_of_these_bands_eV": 0.06}, "structure": {"cell": {"a": 8.122, "b": 11.339, "c": 6.024}, "sites": [["Ag", "2a", 0, 0, 0], ["Ag", "8f", 0.2972, 0.1884, 0.4881], ["P", "2b", 0.5, 0, 0.0679], ["Te", "4d", 0, 0.205, 0.7283], ["S", "4c", 0.289, 0, 0.2592], ["S", "4e", 0.5, 0.1476, 0.8657]], "relaxed_in": "r²SCAN", "starting_structure": "a calculated one from the Alexandria database"}, "ground_state": {"method": "r²SCAN", "program": "dft", "energy_above_hull_meV_per_atom": 61, "magnetic_order": "none"}, "notes_on_the_results": {"notes": ["The undoped crystal's own electrons and holes change the coefficient by 10 μV/K or more up to 10²⁰ per cm³ at 300 K, up to 10²⁰ at 600 K and up to 10²⁰ at 900 K, and the second set's often at heavier doping and lower temperature too. Those values hang on the overlap, and on giving electrons and holes the same relaxation time. r²SCAN can close a real gap. HSE06 gives these bands a gap of 0.16 eV.", "The bands have an overlap of 0.06 eV, against a gap or overlap of under 0.05 eV without spin–orbit coupling. A narrow gap or an overlap can change much with the method, and these results with it.", "Within 0.3 eV of their bottom, the conduction bands have minima at a point near k = (0.5, 0.04, 0.46) (2 valleys). Here k is in the reciprocal axes of the conventional cell. Valleys with a barrier of under 15 meV between them count as one. Where two bands cross, the interpolation can make the crossing look like a valley.", "The sums count the calculated bands' states within 1.2 eV of the band edges, with BoltzTraP2's limit on the Fermi function's argument (fd._FD_XMAX) set to 60. For the second set, our script finds the mean squared velocity at each energy in bins of 0.005 meV, on up to eight randomly shifted k-meshes.", "BoltzTraP2 interpolated the bands from 886 k-points that symmetry leaves distinct, and misses further points near the edges by about 2 meV. The crystal's lattice planes lie up to 8.1 Å apart, so each k-point near a band edge was put on a line of 16 across the zone, at right angles to those planes. As a check, the sums were repeated with lines of half as many, and with a Fourier series that is smoother from one line to the next, and on a coarser mesh of the interpolated bands, each time with other random shifts. That changes the given tables of Seebeck coefficients and conductivities by 3% or less, with a coefficient's size taken as at least 86 μV/K and at most 500.", "If the real crystal has a gap, even HSE06 may leave it too narrow or closed, since the structure was relaxed without one, which can move the bonds that set it.", "The undoped values hang on the overlap, and the coefficient above all on the assumption that electrons and holes have the same relaxation time.", "The values without an axis are for grains of all orientations side by side. It can conduct under 5% as well along a and along b as it does at best, so the coefficient there is of little use, and a few carriers of the other sign can set it.", "The highest power factor is sought among the dopings of 10¹⁷ to 10²¹ per cm³ that give the coefficient the carriers' own sign, and leave the Fermi level within 0.5 eV of the overlap. At 600 and 900 K its coefficient is under 100 μV/K in size, so the carriers' own conduction of heat would leave a poor thermoelectric.", "The remaining notes are on the crystal's structure and ground state.", "Started from a learned potential's guess instead, DFT relaxes the crystal into another form, with space group Amm2 and 23.53 Å³ per atom, which is 11 meV per atom lower, and which the energy above the hull doesn't count."]}, "run_times": {"this_property": ["r²SCAN+SOC single point with band energies, 5 runs (12 atoms, 72 k-points): from 37 s (bands at 134 k-points) to 3.3 min (bands at 239 k-points) on 16 vCPUs, summing to 8.2 min.", "r²SCAN+SOC single point with band energies, 2 runs (12 atoms, 72 k-points, bands at 128 k-points): 2.3 to 2.9 min each on 16 vCPUs (Intel Xeon).", "BoltzTraP2, band interpolation and Boltzmann transport, 4 runs (12 atoms, 12 bands): from 33 s to 70 s (both of those: 886 irreducible k-points) on 4 vCPUs (AMD EPYC), summing to 3.5 min.", "BoltzTraP2, band interpolation and search for valleys (12 atoms, 12 bands, 636 irreducible k-points): 15 s on 4 vCPUs (Intel Xeon).", "Together these used 3.8 vCPU-hours."]}}